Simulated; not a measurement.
{"series": "Core levels after adsorption of the compounds SiX4 on β-Si₃N₄(0001) with 6.0 NH₂ and 6.0 NH per nm²", "what_changes": "the ligands", "about": "These values are gathered from the members' own records, and the series may have further members that aren't given here. A pair of members is compared in the methods that have both. The methods disagree on it if two put it in opposite orders, each by more than any stated margin, and it's otherwise too close to tell if one is within that margin. Signs are counted likewise. A percentage is null where the mean size is within the margin. Agreement between methods doesn't show that they're right.", "quantities": [{"quantity": "Si 2p3/2 binding energy from the clean face's vacuum level, in eV", "methods_and_checks": ["Plane-wave PAW DFT in VASP 6.6.1, as the difference of total energies with and without a core hole, corrected on a surface for the hole's periodic images. Each functional takes the same structure, which r²SCAN+rVV10 in our DFT code relaxed, mostly from a learned potential's proposal. Each element's binding energies are tied to one measured line, so the functionals' agreement on their size shows little, and it's their changes between members that test them. The runs have a frozen core, and on our test molecules r²SCAN's 2p shifts of Al, Si, P and S were on average 6 to 7% larger than all-electron PySCF's, by up to 0.6 eV, and some metals' were off by as large a share or more. A small shift whose initial- and final-state parts nearly cancel can be off by a larger one. A member with unlike atoms of an element gives the sort that its note names. Unless the quantity names an element, that atom can be of another element from one member to the next, as the one that binds comes first. Outside metals each face has its own zero, its vacuum level, so a change of binding energy between faces includes that of their potentials, and spectra wouldn't show it as it stands. Members can differ in their site and coverage, and their own records have the known errors."], "members": [{"member": "SiF4", "note": "2p3/2 of Si in SiF4, bonded to 4 F, and to N of the surface; its sort is unchecked against measurements", "r²SCAN": 107.74, "HSE06": 107.8, "PBEsol": 107.41}, {"member": "SiCl4", "note": "2p3/2 of Si in SiCl4, bonded to 4 Cl, and to N of the surface; its own record has a doubt; its sort is unchecked against measurements", "r²SCAN": 107.34, "HSE06": 107.43, "PBEsol": 107.1}, {"member": "Si(OEt)4", "note": "2p3/2 of Si in Si(OEt)4 (which has no bond to the surface), bonded to 4 O; its sort is unchecked against measurements", "r²SCAN": 106.9, "HSE06": 106.93, "PBEsol": 106.72}], "agreement": {"margin": 0.1, "all methods": {"on_each_member's_sign": {"agree": 3, "disagree": 0}, "on_each_pair's_order": {"agree": 3, "disagree": 0}}, "HSE06 against r²SCAN": {"on_each_member's_sign": {"agree": 3, "disagree": 0}, "on_each_pair's_order": {"agree": 3, "disagree": 0}, "mean_difference": 0.06, "mean_absolute_difference_as_percent_of_the_mean_size": 0.1, "mean_absolute_difference_in_changes_between_members_as_percent_of_their_mean_size": 7.1}, "PBEsol against r²SCAN": {"on_each_member's_sign": {"agree": 3, "disagree": 0}, "on_each_pair's_order": {"agree": 3, "disagree": 0}, "mean_difference": -0.25, "mean_absolute_difference_as_percent_of_the_mean_size": 0.2, "mean_absolute_difference_in_changes_between_members_as_percent_of_their_mean_size": 17.9}}}, {"quantity": "shift of the named atom's line from the free molecule's, in eV", "methods_and_checks": ["Plane-wave PAW DFT in VASP 6.6.1, as the difference of total energies with and without a core hole, corrected on a surface for the hole's periodic images. Each functional takes the same structure, which r²SCAN+rVV10 in our DFT code relaxed, mostly from a learned potential's proposal. Each element's binding energies are tied to one measured line, so the functionals' agreement on their size shows little, and it's their changes between members that test them. The runs have a frozen core, and on our test molecules r²SCAN's 2p shifts of Al, Si, P and S were on average 6 to 7% larger than all-electron PySCF's, by up to 0.6 eV, and some metals' were off by as large a share or more. A small shift whose initial- and final-state parts nearly cancel can be off by a larger one. A member with unlike atoms of an element gives the sort that its note names. Unless the quantity names an element, that atom can be of another element from one member to the next, as the one that binds comes first. Outside metals each face has its own zero, its vacuum level, so a change of binding energy between faces includes that of their potentials, and spectra wouldn't show it as it stands. Members can differ in their site and coverage, and their own records have the known errors."], "members": [{"member": "SiF4", "note": "2p3/2 of Si in SiF4, bonded to 4 F, and to N of the surface; counted from free SiF4's Si bonded to 4 F; its sort is unchecked against measurements", "r²SCAN": -4.13, "HSE06": -4.18, "PBEsol": -4.18}, {"member": "SiCl4", "note": "2p3/2 of Si in SiCl4, bonded to 4 Cl, and to N of the surface; counted from free SiCl4's Si bonded to 4 Cl; its own record has a doubt; its sort is unchecked against measurements", "r²SCAN": -2.86, "HSE06": -2.85, "PBEsol": -2.89}, {"member": "Si(OEt)4", "note": "2p3/2 of Si in Si(OEt)4 (which has no bond to the surface), bonded to 4 O; counted from free Si(OEt)4's Si bonded to 4 O; its sort is unchecked against measurements", "r²SCAN": -0.6, "HSE06": -0.61, "PBEsol": -0.64}], "agreement": {"margin": 0.1, "all methods": {"on_each_member's_sign": {"agree": 3, "disagree": 0}, "on_each_pair's_order": {"agree": 3, "disagree": 0}}, "HSE06 against r²SCAN": {"on_each_member's_sign": {"agree": 3, "disagree": 0}, "on_each_pair's_order": {"agree": 3, "disagree": 0}, "mean_difference": -0.0167, "mean_absolute_difference_as_percent_of_the_mean_size": 0.9, "mean_absolute_difference_in_changes_between_members_as_percent_of_their_mean_size": 1.7}, "PBEsol against r²SCAN": {"on_each_member's_sign": {"agree": 3, "disagree": 0}, "on_each_pair's_order": {"agree": 3, "disagree": 0}, "mean_difference": -0.04, "mean_absolute_difference_as_percent_of_the_mean_size": 1.6, "mean_absolute_difference_in_changes_between_members_as_percent_of_their_mean_size": 0.6}}}, {"quantity": "shift from the substrate's own line, of a surface atom that the species has changed, in eV", "methods_and_checks": ["Plane-wave PAW DFT in VASP 6.6.1, as the difference of total energies with and without a core hole, corrected on a surface for the hole's periodic images. Each functional takes the same structure, which r²SCAN+rVV10 in our DFT code relaxed, mostly from a learned potential's proposal. Each element's binding energies are tied to one measured line, so the functionals' agreement on their size shows little, and it's their changes between members that test them. The runs have a frozen core, and on our test molecules r²SCAN's 2p shifts of Al, Si, P and S were on average 6 to 7% larger than all-electron PySCF's, by up to 0.6 eV, and some metals' were off by as large a share or more. A small shift whose initial- and final-state parts nearly cancel can be off by a larger one. A member with unlike atoms of an element gives the sort that its note names. Unless the quantity names an element, that atom can be of another element from one member to the next, as the one that binds comes first. Outside metals each face has its own zero, its vacuum level, so a change of binding energy between faces includes that of their potentials, and spectra wouldn't show it as it stands. Members can differ in their site and coverage, and their own records have the known errors."], "members": [{"member": "SiF4", "note": "1s of surface N bonded to 2 H and Si, and to Si of the species; its sort is unchecked against measurements", "r²SCAN": 3.48, "HSE06": 3.52, "PBEsol": 3.26}, {"member": "SiCl4", "note": "1s of surface N bonded to 2 H and Si, and to Si of the species; its own record has a doubt; its sort is unchecked against measurements", "r²SCAN": 2.99, "HSE06": 3.02, "PBEsol": 2.79}], "agreement": {"margin": 0.1, "all methods": {"on_each_member's_sign": {"agree": 2, "disagree": 0}, "on_each_pair's_order": {"agree": 1, "disagree": 0}}, "HSE06 against r²SCAN": {"on_each_member's_sign": {"agree": 2, "disagree": 0}, "on_each_pair's_order": {"agree": 1, "disagree": 0}, "mean_difference": 0.035, "mean_absolute_difference_as_percent_of_the_mean_size": 1.1, "mean_absolute_difference_in_changes_between_members_as_percent_of_their_mean_size": 2.0}, "PBEsol against r²SCAN": {"on_each_member's_sign": {"agree": 2, "disagree": 0}, "on_each_pair's_order": {"agree": 1, "disagree": 0}, "mean_difference": -0.21, "mean_absolute_difference_as_percent_of_the_mean_size": 6.5, "mean_absolute_difference_in_changes_between_members_as_percent_of_their_mean_size": 4.1}}}]}